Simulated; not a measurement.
{"material": "A free film of monoclinic (P2₁/c) HfO2 with (001) faces, 6 layers of cations thick, at its crystal's own lattice, with 1 × (O added as a peroxide) on each face of the cell", "series": ["A free film of monoclinic (P2₁/c) HfO2 with (001) faces, 6 layers of cations thick, at its crystal's own lattice, with both faces ended alike. What changes is the ending.", "A free film of a compound in the phase monoclinic (P2₁/c) with (001) faces, 6 layers of cations thick, at its crystal's own lattice, with 1 × (O added as a peroxide) on each face of the cell. What changes is the compound.", "A free film of monoclinic (P2₁/c) HfO2 with (001) faces, 6 layers of cations thick, at its crystal's own lattice, with n × (O added as a peroxide) on each face of the cell. What changes is the number n.", "A free film of HfO2 with faces that come from the fluorite cube's {100}, 6 layers of cations thick, at its crystal's own lattice, with 1 × (O added as a peroxide) on each face of the cell. What changes is the phase and its face."], "method": "Plane-wave PAW DFT in VASP 6.6.1, with static nuclei and a 600 eV cutoff, on a neutral periodic film of Hf12O26 with 14 Å of vacuum and a dipole correction. It was cut from the crystal's r²SCAN+rVV10 structure (indexed on a cell of 5.087, 5.183 and 5.249 Å at 90.0°, 99.3° and 90.0°), with a face of 5.087 × 5.183 Å at 90.0°. Energies are on a 2×2 k-mesh that is shifted off Γ. Levels are on a 2×2 one with Γ, which can miss a band's edge, and so are HSE06's energies, as differences from r²SCAN+rVV10's. One-shot HSE06 is HSE06's energy and levels on r²SCAN+rVV10's orbitals, without self-consistency. There is no vibrational energy, substrate or electrode. The learned potential PET-MAD, with an electrostatic term of ours, relaxed 369 arrangements of a face on 1 cut of the crystal, with the inside held, and then 47 whole films. It also relaxed 1 start made from the forms that like films take at another thickness or strain, in a smaller cell or in a like compound. With steps from PET-MAD, r²SCAN+rVV10 relaxed 3 structures, and this is the lowest that keeps the phase. The others ended +0.01 and +0.01 eV from it. No larger cell was searched, and no other phase unless this film or a like one fell into it. Every atom was free, with no symmetry. The other functionals' values are single points on that structure and on its crystal's. By our own marks, a film keeps its phase if at most a twentieth of its middle layers' bonds break, as few are new, and as vectors they lie within 0.42 Å of the crystal's on average. A bond that moves by over 1.2 Å counts as broken.", "known_errors": ["We have no measured energy for this sort of ending.", "The crystals' ionisation energies in HSE06, one-shot or self-consistent, against 9 from photoemission on oxides and GaN: 7% off on average (our mark is 10%), and 3 are too large in size; the changes between them are 71% off (mark 50%), and 24 of 27 go the right way. This missed our marks.", "A search with twice the effort, from another seed, found a lower form, by over 0.02 J/m², in 3 of 34 films with an ending or moved ions that keep their phase. The largest gain was 0.09 J/m², or 8% of their mean surface energy.", "The records give the forms so found, but a film with no such start may have missed as much.", "In PBEsol, Quantum ESPRESSO's energies for each area differ from VASP's by 1.1% on average, in 82 of our bare films.", "On average over the 348 of our bare HfO2 films that had both, one-shot HSE06 differs from self-consistent HSE06 by 0.3% in the energy for each area, +0.05 eV (+0.6%) in the ionisation energy and +0.13 eV (+2.5%) in the gap.", "Another code, our DFT code, with its own PAW files, puts the polar, antipolar and tetragonal crystals' r²SCAN+rVV10 energies over the monoclinic's within 2.1 meV per cation of VASP's, and within 3.5%."], "thickness_at_the_crystal's_density_nm": 1.55, "r²SCAN+rVV10_phase": "Of the 42 bonds that its middle has as cut, it has broken 0, and it has made 0 new. As vectors they lie 0.07 Å from the crystal's. The coordination there is 6.7. So it keeps its phase.", "energies": {"about": "The film's energy over that of its crystal and the gases, for the area of its two faces, so it's their mean. The cell takes up 1 O2, as free molecules at 0 K.", "surface_energy_J_per_m2": {"r²SCAN+rVV10": 2.034, "r²SCAN": 1.844, "PBEsol": 1.679, "LDA": 1.743, "one-shot HSE06": 1.781, "HSE06": 1.774, "spread_as_percent_of_the_main_value": 17}, "the_compound's_usual_phase": "monoclinic (P2₁/c)", "the_film's_energy_over_that_phase's_crystal_and_the_gases_meV_per_cation": {"r²SCAN+rVV10": 557.9, "r²SCAN": 505.8, "PBEsol": 460.4, "LDA": 478.0, "one-shot HSE06": 488.5, "HSE06": 486.5}, "coverage": "3.79 × (O added as a peroxide) per nm²", "energy_of_the_change_from_the_bare_film_eV": {"for": "each (O added as a peroxide)", "r²SCAN+rVV10": 0.001, "r²SCAN": 0.127, "PBEsol": -0.034, "LDA": -0.403, "one-shot HSE06": 0.271, "HSE06": 0.266, "methods_agree_on_the_sign": "no"}}, "r²SCAN+rVV10_stress": {"about": "The film's stress beyond its crystal's, as the mean of its two faces. It's positive where a face would shrink, and x is along the cell's first axis.", "surface_stress_N_per_m": {"xx": 2.24, "yy": 2.2, "xy": 1.26}}, "levels_eV": {"the_top's_vacuum_over_the_bottom's": {"r²SCAN+rVV10": 0.0, "r²SCAN": 0.0, "PBEsol": 0.0, "LDA": 0.0, "HSE06": 0.0}, "about_the_edges": "Against the vacuum beside each face. The film's own edges are its last filled and first empty levels, wherever in the film they lie. The crystal's edges are those of the bulk, placed by the mean potential at the middle layers' cations, so they leave out surface states and confinement.", "the_film's_own_edges": {"r²SCAN+rVV10": {"top": {"ionisation_energy": 7.28, "electron_affinity": 3.64}, "bottom": {"ionisation_energy": 7.28, "electron_affinity": 3.64}, "gap": 3.64}, "one-shot HSE06": {"top": {"ionisation_energy": 8.16, "electron_affinity": 2.98}, "bottom": {"ionisation_energy": 8.16, "electron_affinity": 2.98}, "gap": 5.18}, "HSE06": {"top": {"ionisation_energy": 8.14, "electron_affinity": 3.04}, "bottom": {"ionisation_energy": 8.14, "electron_affinity": 3.04}, "gap": 5.11}}, "the_crystal's_edges": {"r²SCAN+rVV10": {"top": {"ionisation_energy": 7.91, "electron_affinity": 3.36}, "bottom": {"ionisation_energy": 7.91, "electron_affinity": 3.36}, "gap": 4.55}, "one-shot HSE06": {"top": {"ionisation_energy": 8.65, "electron_affinity": 2.89}, "bottom": {"ionisation_energy": 8.65, "electron_affinity": 2.89}, "gap": 5.76}, "HSE06": {"top": {"ionisation_energy": 8.65, "electron_affinity": 3.0}, "bottom": {"ionisation_energy": 8.66, "electron_affinity": 3.0}, "gap": 5.66}}, "change_in_the_crystal's_ionisation_energy_from_the_bare_film_as_the_faces'_mean": {"r²SCAN+rVV10": 0.13, "one-shot HSE06": 0.13, "HSE06": 0.15, "methods_agree_on_the_sign": "yes"}, "a_triplet's_energy_over_this_state_in_r²SCAN+rVV10": "about 3.3. "}, "r²SCAN+rVV10_structure": {"about": "Coordinations are Hoppe's effective ones, with their weighted bond lengths. An anion's charge is Bader's, with its hydrogens'. A face's anions are those down to 1.2 Å under its outer layer of cations.", "space_group_within_0.05_A": "P-1", "its_cut_leaves_two_like_faces": true, "the_crystal": {"coordination": 6.8, "bond_A": 2.125, "bader_charge_e": 2.65, "anions": ["4 O on 3 cations at 2.08 Å, -1.30 e", "4 O on 4 cations at 2.19 Å, -1.35 e"]}, "layers_of_cations_from_the_top": {"coordination": [5.9, 6.7, 6.7, 6.7, 6.7, 5.9], "bond_A": [2.092, 2.126, 2.124, 2.125, 2.126, 2.092], "bader_charge_e": [2.61, 2.65, 2.65, 2.65, 2.65, 2.61]}, "spacings_between_them_A": [2.611, 2.61, 2.609, 2.61, 2.611], "their_changes_from_the_crystal's_percent": [0.8, 0.8, 0.7, 0.8, 0.8], "each_face's_anions_and_any_foreign_ones_inside": {"top": ["1 O on 2 cations at 1.96 Å, -1.20 e", "1 O on 3 cations at 2.08 Å, -1.29 e", "1 O on 4 cations at 2.21 Å, -1.36 e", "2 O of a peroxide on 2 cations at 2.19 Å, -0.70 e"], "bottom": ["1 O on 2 cations at 1.96 Å, -1.20 e", "1 O on 3 cations at 2.08 Å, -1.29 e", "1 O on 4 cations at 2.21 Å, -1.36 e", "2 O of a peroxide on 2 cations at 2.19 Å, -0.70 e"]}, "cell_A": [[5.087, 0.0, 0.0], [0.0, 5.183, 0.0], [0.0, 0.0, 29.2]], "fractional_positions": {"O": "0.3796 0.6413 0.7609; 0.1623 0.1064 0.7524; 0.8827 0.1833 0.7502; 0.8295 0.6925 0.7057; 0.4680 0.2429 0.6835; 0.3615 0.7520 0.6733; 0.0014 0.3186 0.6529; 0.9079 0.8217 0.6158; 0.5473 0.2552 0.5934; 0.4511 0.7399 0.5853; 0.0919 0.1694 0.5624; 0.9904 0.6679 0.5270; 0.6327 0.2398 0.5040; 0.5354 0.7544 0.4960; 0.1778 0.3265 0.4730; 0.0760 0.8251 0.4377; 0.7170 0.2542 0.4147; 0.6207 0.7389 0.4066; 0.2602 0.1724 0.3842; 0.1665 0.6754 0.3471; 0.8066 0.2421 0.3267; 0.7001 0.7513 0.3165; 0.3385 0.3018 0.2943; 0.2853 0.8111 0.2498; 0.0056 0.8876 0.2474; 0.7884 0.3529 0.2391", "Hf": "0.5521 0.9269 0.7294; 0.1500 0.4542 0.7176; 0.6733 0.5370 0.6416; 0.2376 0.0418 0.6265; 0.7576 0.9536 0.5521; 0.3256 0.4561 0.5373; 0.8425 0.5382 0.4627; 0.4105 0.0406 0.4479; 0.9304 0.9524 0.3735; 0.4947 0.4571 0.3584; 0.0180 0.5401 0.2824; 0.6159 0.0673 0.2706"}}, "run_times": ["a crystal's r²SCAN+rVV10 relaxation in VASP, with steps from PET-MAD (12 atoms): 473 s on 16 vCPUs (AMD EPYC).", "a search of the faces with the learned potential PET-MAD, 5 runs (36 to 38 atoms): 108 to 230 s each on 16 vCPUs (AMD EPYC, Intel Xeon).", "a film's r²SCAN+rVV10 relaxation in VASP, with steps from PET-MAD, 4 runs (36 to 38 atoms): 492 to 952 s each on 16 vCPUs (AMD EPYC).", "relaxations with the learned potential PET-MAD, 3 runs (36 to 38 atoms): 25 to 30 s each on 8 vCPUs (AMD EPYC, Intel Xeon).", "a film's single points in VASP, in r²SCAN+rVV10, r²SCAN, PBEsol and the LDA, with Bader's charges by critic2, 2 runs (36 to 38 atoms): 559 to 618 s each on 16 vCPUs (AMD EPYC).", "a film's r²SCAN+rVV10 single point in VASP, as a triplet, 2 runs (36 to 38 atoms): 733 to 934 s each on 16 vCPUs (AMD EPYC).", "a film's one-shot HSE06 single point in VASP, after one in r²SCAN+rVV10, 2 runs (36 to 38 atoms): 265 to 332 s each on 16 vCPUs (AMD EPYC).", "a film's HSE06 single point in VASP, after one in r²SCAN+rVV10, 2 runs (36 to 38 atoms): 1,629 to 1,961 s each on 32 vCPUs (AMD EPYC, Intel Xeon).", "a crystal's single points in VASP, in r²SCAN+rVV10, r²SCAN, PBEsol and the LDA, with Bader's charges by critic2 (12 atoms): 188 s on 8 vCPUs (AMD EPYC).", "a crystal's one-shot HSE06 single point in VASP, after one in r²SCAN+rVV10, 2 runs (12 atoms): 135 to 137 s each on 8 vCPUs (AMD EPYC).", "a crystal's HSE06 single point in VASP, after one in r²SCAN+rVV10 (12 atoms): 495 s on 16 vCPUs (AMD EPYC).", "a crystal's single points in VASP, in r²SCAN+rVV10, r²SCAN, PBEsol and the LDA, with Bader's charges by critic2 (12 atoms): 176 s on 16 vCPUs (AMD EPYC).", "a crystal's HSE06 single point in VASP, after one in r²SCAN+rVV10 (12 atoms): 583 s on 32 vCPUs (AMD EPYC).", "a molecule's r²SCAN+rVV10 relaxation in VASP, with steps from PET-MAD, and its single points in the other functionals (2 atoms): 832 s on 16 vCPUs (AMD EPYC)."]}